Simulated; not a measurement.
{"formula": "Ca3ZrSi2O9", "space_group": "P2_1/c", "property": "relaxed structure and ground state", "method": {"name": "r²SCAN+D4", "program": "dft", "in_general": "The crystal is relaxed with density functional theory in a plane-wave PAW code, using r²SCAN+D4, with spin. That is r²SCAN, a meta-GGA functional, with the D4 correction for dispersion forces. DFT starts from a learned potential's guess (PET-MAD or PET-OMat) where that lies near the starting structure, and from the starting structure too where the guess goes far. A few collinear magnetic orders are tried wherever a moment survives, and the relaxation keeps the starting symmetry unless such an order lowers it. All this is at 0 K, for perfectly ordered crystals, without zero-point energy, spin–orbit coupling or a Hubbard U. D4 adds an attraction between pairs of atoms, whose strength goes by their elements, their numbers of neighbours and their estimated charges, and a term for triples. For many elements the pairs' strength can change abruptly with the number of neighbours, which put steps of up to 40 meV per atom in the energies of their measured crystals as we scaled the cells. Such steps turned up with Be, Na, Mg, K, Ca, Cr, Mn, Fe, Co, Ni, Rb, Sr, Tc, Ru, Pd, In, Sn, Cs, Ba, Eu, Re, Os, Tl and Pb, though seldom with some of them. Smaller ones, of up to about 7 meV per atom, also turned up with some of the other elements, most often Mo and W."}, "notes": ["The dispersion term of r²SCAN+D4 can change abruptly with an atom's number of neighbours. As we scaled measured crystals' cells, this put steps of up to 25 meV per atom in the energies of some with Ca. We didn't check this crystal or its elements' references for such a step. One could make its cell and energy wrong."], "structure": {"cell": {"a": 7.358, "b": 10.152, "c": 10.398, "beta": 91.07}, "sites": [["Ca", "4e", 0.1182, 0.172, 0.0884], ["Ca", "4e", 0.3647, 0.0791, 0.3873], ["Ca", "4e", 0.3734, 0.6953, 0.4], ["Zr", "4e", 0.1227, 0.565, 0.1147], ["Si", "4e", 0.1673, 0.6231, 0.6834], ["Si", "4e", 0.4013, 0.1348, 0.8092], ["O", "4e", 0.0856, 0.0053, 0.2534], ["O", "4e", 0.0953, 0.1111, 0.5113], ["O", "4e", 0.1059, 0.7366, 0.244], ["O", "4e", 0.1417, 0.6189, 0.5306], ["O", "4e", 0.3059, 0.5009, 0.2633], ["O", "4e", 0.343, 0.6087, 0.0152], ["O", "4e", 0.3554, 0.235, 0.2247], ["O", "4e", 0.379, 0.1675, 0.959], ["O", "4e", 0.3835, 0.6059, 0.7266]], "relaxed_in": "r²SCAN+D4", "starting_structure": "a measured one from the Crystallography Open Database", "before_relaxation": {"space_group": "P2_1/c", "cell": {"a": 7.36, "b": 10.177, "c": 10.451, "beta": 90.87}, "sites": [["Ca", "4e", 0.1198, 0.1744, 0.0884], ["Ca", "4e", 0.3699, 0.0807, 0.3845], ["Ca", "4e", 0.3753, 0.693, 0.4006], ["Zr", "4e", 0.1245, 0.5629, 0.1148], ["Si", "4e", 0.166, 0.624, 0.6811], ["Si", "4e", 0.4, 0.135, 0.8074], ["O", "4e", 0.0825, 0.0033, 0.2541], ["O", "4e", 0.0976, 0.1113, 0.5056], ["O", "4e", 0.1069, 0.7366, 0.2432], ["O", "4e", 0.1391, 0.6206, 0.531], ["O", "4e", 0.3119, 0.501, 0.2603], ["O", "4e", 0.3404, 0.609, 0.0117], ["O", "4e", 0.3557, 0.2356, 0.2253], ["O", "4e", 0.3791, 0.1636, 0.9566], ["O", "4e", 0.3824, 0.6058, 0.7243]]}}, "values": {"volume_Å3_per_atom": 12.94, "density_g_per_cm3": 3.52, "formation_energy_eV_per_atom": -3.438, "band_gap_eV": 5.24, "least_direct_gap_eV": 5.3, "magnetic_order": "none"}, "measured": ["Measured at an unlisted temperature: a = 7.360 Å, b = 10.177 Å, c = 10.451 Å and β = 90.87° (Journal of Solid State Chemistry, 1995; COD 9012205). The relaxed volume is 0.8% smaller. In the measured cell, the relaxed fractional coordinates put every atom within 0.07 Å of its measured place."], "notes_on_the_results": {"notes": ["Relaxed Ca₃ZrSi₂O₉: space group P2_1/c, 60 atoms in the primitive cell, 12.94 Å³ per atom, 3.52 g/cm³", "Neighbours: Ca1 has 7 O (6 at 2.32 to 2.51 and 1 at 3.02 Å). Ca2 has 8 O (7 at 2.32 to 2.68 and 1 at 3.02 Å) and 1 Si at 3.03 Å. Ca3 has 7 O at 2.33 to 2.71 Å. Zr has 6 O at 1.99 to 2.21 Å [ZrO₆ octahedron, uneven bonds, angles 78 to 104°]. Si1 and Si2 have 4 O at 1.60 to 1.66 Å [SiO₄ tetrahedron, angles 99 to 117°]. O1 and O3 have 1 Si at 1.61 to 1.63 Å, 1 Zr at 2.16 to 2.21 Å (Si–O–Zr 116 to 142°) and 2 Ca at 2.42 to 2.57 Å. O2 has 2 Zr at 2.09 and 2.11 Å (101° apart) and 2 Ca at 2.35 and 2.41 Å. O4 has 1 Si at 1.60 Å and 3 Ca (1 at 2.32, 1 at 2.33 and 1 at 3.02 Å). O5 has 1 Si at 1.61 Å, 1 Zr at 2.13 Å (Si–O–Zr 138°) and 2 Ca at 2.48 and 3.02 Å. O6 has 1 Zr at 1.99 Å and 3 Ca (2 at 2.33 and 1 at 2.38 Å). O7 has 1 Si at 1.62 Å and 3 Ca (2 at 2.32 and 1 at 2.43 Å). O8 has 1 Si at 1.60 Å and 3 Ca (1 at 2.33, 1 at 2.36 and 1 at 2.68 Å). O9 has 2 Si at 1.65 and 1.66 Å (147° apart) and 2 Ca at 2.52 and 2.71 Å. The shortest Si–Si distance is 3.18 Å, Zr–Zr 3.25 Å, Zr–Si 3.26 Å, Ca–Zr 3.33 Å and Ca–Ca 3.44 Å.", "Formation energy: −3.438 eV per atom, from fcc Ca (space group Fm-3m), ω-Zr (space group P6/mmm; r²SCAN+D4 puts this form 13 meV per atom lower than hcp Zr), Si (space group Fd-3m) and O₂ molecules.", "Magnetism: no moments survive from a start with parallel spins.", "Band gap (r²SCAN+D4): 5.24 eV, indirect, from a point near k = (0.5, 0.27, 0) to Γ. The least direct gap is 5.30 eV, at a point near k = (0.5, 0.33, 0). Here k is in the reciprocal axes of the conventional cell."]}, "run_times": {"this_calculation": ["The learned potential PET-MAD, first guess at the structure, which DFT may not use (60 atoms): 19 s on 4 vCPUs (AMD EPYC).", "r²SCAN+D4 single point, 2 runs (60 atoms): 14 s (12 k-points, spin-polarised) and 35 s (54 k-points) on 16 vCPUs (AMD EPYC).", "r²SCAN+D4 relaxation (60 atoms, 12 k-points, 6 steps): 29 s on 16 vCPUs (AMD EPYC).", "r²SCAN+D4 single point with band energies, 2 runs (60 atoms, 12 k-points): 17 s (bands at 15 k-points) and 71 s (bands at 60 k-points) on 16 vCPUs (AMD EPYC).", "Together these used 46 vCPU-minutes."]}}